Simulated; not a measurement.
{"material": "amorphous Si₉₅K₅ oxide", "family": "silicate glasses and oxynitrides", "design": {"base": "Si", "second": "K", "second_percent": 5, "third": null, "third_percent": 0, "fourth": null, "fourth_percent": 0, "nitrogen": 0}, "nominal_atomic_percent": {"K": 1.71, "O": 65.81, "Si": 32.48}, "method": "One cell of this glass, which learned potentials quenched from the melt and DFT then relaxed. One cell's values scatter about the glass's. Springs kept the hot anions from pairing. So fast a quench leaves more disorder than a real glass has, and the composition may really crystallise or unmix. VASP then calculated the cells in r²SCAN+rVV10 at one k-point, without spin. A cell counts as relaxed if no force is over 0.15 eV/Å. A learned potential proposes how the ions follow a strain or a field, and directions in which it slides are pinned. That can leave one cell's modulus a fifth too high. The moduli are Voigt's averages, an upper bound. Neighbours are counted within 1.32 times the cation's usual distance to its three nearest anions, and their means are over the cations. The mean bond length averages each kind of bond's median. The formation energy is from the elements' crystals and molecules, whose runs had their own cutoff and k-meshes, with no correction. The electrons' responses are plain r²SCAN's. The spectrum is of independent electrons on a finer mesh, with the empty bands raised by HSE06's shift. Tauc's line is fitted where α is 30,000 to 200,000 per cm, and no gap is given where it ends well below the cells' lowest transitions. The index is at 633 nm, from ε∞ in a finite field, with that spectrum's dispersion.", "check_against_measurements": {"summary": "Against measurements on dense films and bulk glasses of oxides and oxynitrides, this method's mean error, and its root-mean-square error in a change, were: density 1% low and 5% (45 cases); Young's modulus 18% low and 21% (29 cases); index 1% high and 3% (34 cases); dielectric constant κ 3% low and 37% (76 cases); Tauc gap 13% low and 23% (31 cases, and 1 with no value). Over amorphous materials of all sorts, they were 1% high and 2% for 50 bond lengths, and 1% high and 13% for 53 coordination numbers. No formation energy or thermal conductivity was compared.", "properties": {"density": {"bar": "met", "least_change_taken_as_resolved": "12%"}, "Young's modulus": {"bar": "missed, with an error in a change of 21% (23% among films), against a bar of 11% and 64% for predicting no change", "least_change_taken_as_resolved": "26%"}, "refractive index": {"bar": "missed, with an error in a change of 4.1% among films, against a bar of 3.5% and 19% for predicting no change", "least_change_taken_as_resolved": "7%"}, "dielectric constant κ": {"bar": "missed, with an error in a change of 37% (45% among films), against a bar of 15% and 90% for predicting no change", "least_change_taken_as_resolved": "57%"}, "Tauc gap": {"bar": "missed, with an error in a change of 23%, against a bar of 9% and 39% for predicting no change", "least_change_taken_as_resolved": "26%"}, "mean bond length": {"bar": "missed, with an error in a change of 2.7% among films, against a bar of 2% and 22% for predicting no change", "least_change_taken_as_resolved": "4%"}, "mean coordination number": {"bar": "missed, with an error in a change of 13% (15% among films), against a bar of 10% and 69% for predicting no change", "least_change_taken_as_resolved": "17%"}}}, "atoms_in_the_cell": {"K": 2, "O": 65, "Si": 32}, "density_g_per_cm3": 2.173, "youngs_modulus_gpa": 49.989, "mean_coordination": 4.059, "mean_bond_length_angstrom": 1.707, "formation_energy_ev_per_atom": -2.95, "static_dielectric_constant": 3.971, "refractive_index": 1.453, "tauc_gap_ev": 7.677, "bulk_modulus_gpa": 27.608, "shear_modulus_gpa": 20.86, "electronic_dielectric_constant": 2.09, "hse06_gap_between_levels_at_gamma_ev": 5.215, "failures": [], "structure_from_the_learned_potential": {"cubic_cell_side_angstrom": 11.57, "positions_angstrom": {"K": [[9.823, 8.858, 1.768], [5.287, 1.361, 3.603]], "O": [[7.903, 3.326, 10.846], [1.941, 5.858, 4.646], [10.088, 4.616, 1.41], [10.771, 6.816, 0.137], [2.228, 10.811, 4.644], [8.4, 0.69, 10.893], [9.185, 10.999, 5.764], [8.491, 1.949, 6.381], [5.015, 10.676, 6.336], [3.195, 8.73, 5.823], [3.693, 0.73, 1.882], [6.541, 5.161, 9.476], [6.855, 9.048, 2.369], [10.835, 4.562, 10.443], [1.152, 2.857, 9.849], [1.455, 1.722, 4.794], [3.062, 4.749, 9.417], [7.323, 7.724, 4.844], [7.137, 0.73, 1.645], [2.148, 8.224, 3.426], [5.906, 1.165, 10.906], [1.46, 9.253, 7.747], [0.568, 7.364, 9.319], [3.017, 7.125, 8.258], [3.738, 11.376, 10.861], [8.015, 9.04, 7.159], [0.035, 6.432, 6.301], [11.217, 2.466, 0.426], [3.952, 6.038, 1.241], [8.022, 0.995, 4.019], [11.557, 3.076, 3.0], [0.217, 9.023, 11.322], [7.308, 6.419, 7.245], [5.838, 7.738, 0.392], [2.466, 9.046, 10.07], [10.52, 10.046, 7.755], [4.446, 9.809, 1.267], [9.826, 8.362, 5.692], [3.342, 1.027, 6.321], [5.912, 1.547, 6.57], [5.582, 8.201, 6.761], [2.166, 4.927, 7.03], [7.52, 1.857, 8.726], [2.348, 4.183, 0.239], [1.896, 10.64, 0.645], [10.485, 1.608, 4.899], [1.496, 5.858, 2.128], [0.244, 3.92, 5.478], [0.938, 0.077, 6.902], [5.921, 6.697, 2.81], [9.565, 11.193, 2.287], [4.646, 0.563, 8.601], [10.049, 2.244, 9.611], [1.847, 6.779, 11.399], [6.76, 10.25, 0.01], [11.361, 7.098, 3.776], [0.738, 10.966, 9.577], [9.165, 2.301, 2.113], [8.544, 5.802, 11.102], [5.17, 8.979, 4.268], [4.796, 5.381, 7.52], [6.91, 3.891, 7.169], [6.276, 5.119, 0.556], [0.627, 8.936, 5.365], [3.719, 2.417, 10.251]], "Si": [[1.953, 0.483, 5.68], [2.085, 9.202, 4.75], [1.39, 10.058, 10.806], [7.134, 7.835, 6.49], [6.375, 5.238, 7.866], [6.339, 8.081, 3.584], [0.128, 2.595, 4.533], [10.513, 3.074, 1.763], [4.73, 9.177, 5.819], [3.462, 11.122, 0.911], [1.38, 6.767, 3.428], [0.496, 10.528, 8.005], [4.716, 0.543, 7.009], [11.229, 2.98, 10.46], [0.455, 7.464, 10.939], [2.449, 5.684, 0.834], [10.031, 5.397, 0.001], [4.492, 1.005, 10.152], [1.084, 5.236, 5.883], [8.479, 2.041, 10.009], [7.191, 2.313, 7.222], [1.927, 8.152, 8.817], [7.029, 0.286, 0.097], [9.059, 0.961, 5.252], [8.584, 0.802, 2.463], [7.273, 4.824, 10.877], [2.564, 3.519, 10.335], [9.424, 9.66, 6.617], [5.518, 6.386, 1.242], [3.272, 5.543, 8.04], [5.932, 9.258, 0.993], [11.208, 7.665, 5.317]]}}, "structure_relaxed_by_dft": {"cubic_cell_side_angstrom": 11.552, "positions_angstrom": {"K": [[9.861, 8.886, 1.79], [5.295, 1.63, 3.491]], "O": [[7.909, 3.305, 10.86], [1.946, 5.828, 4.634], [10.065, 4.632, 1.399], [10.743, 6.829, 0.126], [2.222, 10.794, 4.63], [8.394, 0.668, 10.869], [9.184, 10.957, 5.723], [8.499, 1.909, 6.396], [5.0, 10.645, 6.322], [3.169, 8.7, 5.811], [3.715, 0.766, 1.849], [6.522, 5.105, 9.468], [6.852, 9.015, 2.38], [10.803, 4.572, 10.412], [1.145, 2.866, 9.805], [1.461, 1.73, 4.761], [3.08, 4.741, 9.413], [7.311, 7.701, 4.862], [7.132, 0.726, 1.639], [2.128, 8.202, 3.41], [5.895, 1.138, 10.886], [1.468, 9.261, 7.726], [0.562, 7.361, 9.285], [3.01, 7.11, 8.233], [3.734, 11.323, 10.84], [7.985, 9.05, 7.166], [0.069, 6.42, 6.321], [11.194, 2.486, 0.413], [3.933, 6.012, 1.245], [8.001, 1.011, 4.016], [11.534, 3.094, 2.989], [0.224, 9.023, 11.294], [7.311, 6.416, 7.273], [5.818, 7.71, 0.404], [2.466, 9.032, 10.053], [10.502, 10.049, 7.756], [4.438, 9.79, 1.29], [9.806, 8.318, 5.737], [3.335, 1.032, 6.31], [5.909, 1.542, 6.556], [5.556, 8.172, 6.764], [2.191, 4.89, 7.016], [7.489, 1.868, 8.724], [2.332, 4.162, 0.238], [1.898, 10.627, 0.665], [10.472, 1.604, 4.877], [1.47, 5.84, 2.12], [0.236, 3.911, 5.479], [0.927, 0.097, 6.875], [5.913, 6.66, 2.82], [9.582, 11.218, 2.291], [4.636, 0.547, 8.579], [10.031, 2.24, 9.581], [1.832, 6.759, 11.369], [6.752, 10.215, 0.026], [11.328, 7.056, 3.794], [0.76, 10.978, 9.561], [9.132, 2.329, 2.106], [8.509, 5.801, 11.082], [5.148, 8.931, 4.266], [4.803, 5.366, 7.499], [6.92, 3.884, 7.132], [6.259, 5.08, 0.577], [0.606, 8.926, 5.35], [3.703, 2.388, 10.237]], "Si": [[1.95, 0.493, 5.655], [2.065, 9.186, 4.734], [1.403, 10.062, 10.794], [7.117, 7.826, 6.51], [6.378, 5.217, 7.857], [6.332, 8.048, 3.596], [0.127, 2.597, 4.517], [10.49, 3.089, 1.753], [4.706, 9.144, 5.814], [3.465, 11.107, 0.923], [1.363, 6.741, 3.425], [0.499, 10.535, 7.991], [4.712, 0.536, 6.985], [11.206, 2.99, 10.424], [0.448, 7.465, 10.906], [2.428, 5.666, 0.829], [10.004, 5.412, 11.541], [4.479, 0.979, 10.131], [1.098, 5.215, 5.885], [8.466, 2.028, 9.996], [7.191, 2.304, 7.208], [1.927, 8.147, 8.789], [7.023, 0.267, 0.096], [9.054, 0.945, 5.238], [8.571, 0.823, 2.464], [7.257, 4.795, 10.873], [2.561, 3.507, 10.313], [9.405, 9.644, 6.623], [5.499, 6.356, 1.252], [3.282, 5.529, 8.028], [5.919, 9.229, 1.011], [11.187, 7.639, 5.333]]}}, "run_times": ["melt and quench on the learned potential PET-MAD-S 1.6 (with VASP's single points, to correct its pressure), 4 runs (99 to 102 atoms): 3,650 to 4,857 s each on 4 vCPUs (Intel Xeon).", "r²SCAN+rVV10 relaxation in VASP, 6 runs (99 to 102 atoms): 294 to 1,036 s each on 16 vCPUs (AMD EPYC, Intel Xeon).", "r²SCAN response to a field in VASP, 4 runs (99 to 102 atoms): 827 to 2,275 s each on 16 vCPUs (AMD EPYC, Intel Xeon).", "r²SCAN+rVV10 force constants in VASP, 4 runs (99 to 102 atoms): 546 to 1,060 s each on 16 vCPUs (AMD EPYC, Intel Xeon).", "r²SCAN+rVV10 elastic constants in VASP, 6 runs (99 to 102 atoms): 602 to 1,216 s each on 16 vCPUs (AMD EPYC, Intel Xeon).", "HSE06 levels in VASP, 4 runs (99 to 102 atoms): 137 to 209 s each on 16 vCPUs (AMD EPYC, Intel Xeon).", "r²SCAN optical spectrum in VASP, 4 runs (99 to 102 atoms): 379 to 1,182 s each on 16 vCPUs (AMD EPYC, Intel Xeon).", "melt and quench on the learned potential PET-MAD-S 1.6, 2 runs (99 atoms): 3,939 to 9,451 s each on 4 vCPUs (AMD EPYC, Intel Xeon).", "r²SCAN response to a field in VASP (again, by damped steps, as the Born charges had missed their sum rule) (99 atoms): 2,559 s on 16 vCPUs (AMD EPYC)."]}